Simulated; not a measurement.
{"formula": "Au4In2SnBi", "space_group": "Fmmm", "property": "relaxed structure and formation energy", "method": {"name": "r²SCAN", "program": "our DFT code", "known_error": "On alloys and other crystals with few anions or none in our tests, it missed measured formation enthalpies by 0.05 eV per atom and volumes by 1.5% on average. Its competing phases and elements may have used any of our builds. Put on one zero, their energies agreed within 0.13 meV per atom in nine of ten, but about one magnetic run in fifty ended in another state."}, "notes": ["DFT took every step of the relaxation. No distortion of lower symmetry was looked for, except any that an order of spins or orbitals brings, so the crystal may be unstable against one.", "The values with spin–orbit coupling rest on a further run, with no atom moved. All the others leave it out. In our tests on six compounds, our DFT code and VASP differed by 0.01 eV per atom on average in the coupling's effect on the formation energy.", "The hull is built from a list of measured and predicted phases of these elements, in the same method. Most of those were relaxed by a learned potential and then loosely by DFT, which in a few left the potential's cell as it was.", "In our tests the cohesive energies of 22 transition metals missed by 0.4 eV per atom on average, and a compound carries its elements' errors in proportion.", "Without spin–orbit coupling, which lowers free atoms of Tl, Pb, Bi and Po, the cohesive energy is too high.", "The states at the Fermi level are averaged over about 0.1 eV.", "A label such as Au1 counts that element's sites, in the structure's order.", "Our list of phases has no other structure of this formula, so none was compared.", "r²SCAN puts grey tin, the reference for Sn, about 0.1 eV per atom too far below white tin, the metal (against the real difference in Mehl et al., arXiv:2010.07168). So a metal's formation energy can be about 0.1 eV too high for each Sn atom, as our fit to measured intermetallics also finds, with a wide scatter. That changes its energy above the hull only where elemental Sn is a competing phase."], "values": {"formation_energy_eV_per_atom": -0.119, "energy_above_hull_meV_per_atom": 65, "cohesive_energy_eV_per_atom": 3.12, "band_gap_eV": 0.0, "states_at_fermi_level_per_eV_per_atom": 0.38, "unenhanced_sommerfeld_coefficient_mJ_per_K2_per_mol_of_atoms": 0.91, "density_g_per_cm3": 11.82, "volume_Å3_per_atom": 23.63, "magnetic_order": "none", "formation_energy_with_spin_orbit_eV_per_atom": -0.101, "band_gap_with_spin_orbit_eV": 0.0, "states_at_fermi_level_with_spin_orbit_per_eV_per_atom": 0.39, "dimensions_of_bonding": 3, "is_polar": false, "nearest_neighbours_Å": {"Au–Sn": 2.78, "Au–Bi": 2.87, "Au–In": 2.87}, "neighbours": {"Au1": "2 In at 2.87 Å, 2 Sn at 2.87 Å and 2 Bi at 2.87 Å", "Au2": "1 Sn at 2.78 Å, 4 In at 2.88 Å and 1 Bi at 2.96 Å", "In": "6 Au (2 at 2.87 and 4 at 2.88 Å) [octahedron, angles 85 to 95°]", "Sn": "6 Au (2 at 2.78 and 4 at 2.87 Å) [octahedron, angles 85 to 95°]", "Bi": "6 Au (4 at 2.87 and 2 at 2.96 Å) [octahedron, angles 85 to 95°]"}, "shortest_distances_of_other_pairs_Å": {"Au–Au": 3.88, "In–In": 3.88, "Sn–Bi": 3.88}, "lowest_mixture_of_other_formulas": [{"formula": "Au2InBi", "space_group": "Pmmn", "share_of_atoms": 0.5, "formation_energy_eV_per_atom": -0.155, "structure_is_by_analogy": true}, {"formula": "Au2InSn", "space_group": "P2_1/m", "share_of_atoms": 0.5, "formation_energy_eV_per_atom": -0.214, "structure_is_from": "Alexandria"}], "energy_above_that_mixture_meV_per_atom": 65}, "structure": {"cell": {"a": 7.761, "b": 8.482, "c": 11.484}, "sites": [["Au", "8e", 0.25, 0.25, 0], ["Au", "8i", 0, 0, 0.2422], ["In", "8f", 0.25, 0.25, 0.25], ["Sn", "4a", 0, 0, 0], ["Bi", "4b", 0, 0, 0.5]], "relaxed_in": "r²SCAN", "before_relaxation": {"source": "a calculated one from the Alexandria database", "space_group": "Fmmm", "cell": {"a": 7.338, "b": 9.197, "c": 11.465}, "sites": [["Au", "8e", 0.25, 0.25, 0], ["Au", "8i", 0, 0, 0.2433], ["In", "8f", 0.25, 0.25, 0.25], ["Sn", "4a", 0, 0, 0], ["Bi", "4b", 0, 0, 0.5]]}}, "notes_on_the_results": {"notes": ["The formation energy is relative to fcc Au, tetragonal In, grey Sn and rhombohedral Bi.", "No lower state came from starting with parallel spins."]}, "run_times": {"relaxation_and_ground_state": ["The learned potential PET-MAD, first guess at the structure, which DFT may not use (8 atoms): 10 s on 4 vCPUs (Intel Xeon).", "Our DFT code, r²SCAN single point, 10 runs (8 atoms): from 9 s (189 k-points, light settings) to 28 s (576 k-points) on 4 vCPUs (AMD EPYC), summing to 2.7 min.", "Our DFT code, r²SCAN relaxation, 4 runs (8 atoms): from 10 s (200 k-points, 5 steps) to 23 s (576 k-points, 6 steps) on 16 vCPUs (AMD EPYC), summing to 64 s.", "Our DFT code, r²SCAN relaxation, 2 runs (8 atoms): 12 s (96 k-points, 3 steps) and 15 s (72 k-points, 6 steps) on 4 vCPUs (AMD EPYC).", "Our DFT code, r²SCAN single point with band energies (8 atoms, 245 k-points, bands at 195 k-points): 11 s on 16 vCPUs (AMD EPYC).", "Our DFT code, r²SCAN single point with density of states (8 atoms, 5×5×5 k-mesh, 10×10×10 k-mesh for the density of states): 10 s on 16 vCPUs (AMD EPYC).", "Our DFT code, r²SCAN+SOC single point with density of states (8 atoms, 5×5×5 k-mesh, 10×10×10 k-mesh for the density of states): 28 s on 16 vCPUs (AMD EPYC).", "Together these used 44 vCPU-minutes."]}}